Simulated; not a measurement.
{"material": "amorphous SiO₂/largely crystalline HfO₂ with an oxide layer of 50% Dy and 50% Nb", "family": "dipole layers between amorphous silica and largely crystalline hafnia", "design": {"dopant": "Dy", "codopant": "Nb", "share": 50}, "added_cations_1e14_per_cm2": {"Dy": 3.63, "Nb": 3.63}, "method": "Learned potentials made this structure. NEP89 quenched the two films, and PET-MAD relaxed them, and then, with every mass set to 25 u, melted the middle of the stack at 5000 K, held it at 3200 K for 4.5 ps, cooled it to 1400 K in 9 ps and then to 100 K, and relaxed it. r²SCAN in our DFT code at 500 eV (PAW, Γ point, dipole correction) then relaxed it for up to 12 steps, towards 0.12 eV/Å. Atoms tagged 0 stayed where the potentials put them, and those tagged 2 moved as one body. The undoped stacks' and crystalline oxides' values were calculated beforehand in our DFT code, with the same PAW files. A threshold shift is the vacuum step of a blank, which is the same stack with a layer of HfO₂, less this stack's. The learned potential is poor for open 4f shells, so it melted Y in place of Dy, and only the DFT relaxation tells the two apart. There Dy is trivalent, with its 4f electrons held in the core, so their levels are left out of the gap.", "check_against_measurements": "This method missed its check: for six elements, differences between mean shifts were 0.32 V off, where 0.25 was allowed and predicting no change gives 0.44. That supports a large change's direction, and not its size. The other quantities are unchecked. Measured with Dy alone, in other stacks: about −0.25 V from a 1 nm cap, of which an unknown share reached the interface (Van Elshocht et al., Journal of Vacuum Science and Technology B 27, 209, 2009). No measured shift was compared for Nb.", "limits": "There is no silicon channel, gate metal or fixed charge, and the layer was put at the interface by hand. The potentials have no explicit long-range electrostatics. PET-MAD's energies favour large dipoles more than r²SCAN's do, so it probably exaggerates differences between layers. The slab's free faces can set its gap. The melt's height is fixed by an assumed volume for each oxide, which the added thickness mostly repeats.", "note": "This is one small glass. Its step scatters from glass to glass by 0.6 to 1.2 V, depending on the layer, so only the mean of many is a prediction. A state's shares are as our DFT code divides it among the atoms, and another division would give other shares.", "caution": "Some of these results are doubtful; see the notes after them.", "zero_of_the_shifts": "The blank only adds HfO₂ to HfO₂, which should shift nothing, yet its vacuum step lies 0.26 ± 0.05 V from that of the stack with no layer, for an unknown cause. So the zero of these shifts is unsure by about that much, and those from the blank were mostly more negative than the measured ones.", "threshold_shift_of_all_cells_V": {"mean": -0.308, "standard_error": 0.074, "cells": 126, "mean_from_the_stack_with_no_layer": -0.041}, "r2SCAN": {"vacuum_step_hafnia_less_silica_eV": -0.922, "slab_gap_eV": 3.629, "highest_filled_state_shares": {"Si": 0.0, "O": 0.95, "Hf": 0.04, "Nb": 0.0, "Dy": 0.0}, "lowest_empty_state_shares": {"Si": 0.0, "O": 0.32, "Hf": 0.05, "Nb": 0.61, "Dy": 0.01}, "threshold_shift_V": -0.319, "largest_force_left_eV_per_angstrom": 0.092, "dopants": {"Dy": {"effective_coordination_number": 5.5, "oxygen_bond_angstrom": 2.269, "share_of_its_oxygens_on_Si": 0.44, "share_of_its_oxygens_on_Hf": 0.44}, "Nb": {"effective_coordination_number": 5.17, "oxygen_bond_angstrom": 1.975, "share_of_its_oxygens_on_Si": 0.14, "share_of_its_oxygens_on_Hf": 0.71}}, "Si_O_Si_bridges": 44, "oxygens_on_one_Si": 8, "O_O_bonds": 0}, "structure_from_the_learned_potentials": {"cell_angstrom": [10.5, 10.5, 30.0], "elements": "Si Si O O O O Si Si O Si Si Si O O Si O O O O O Si Si Si O Si Si O O Si Si O Si O O O O O Si Si O O O O O O O O O O O Si O Si O O O Si O O O Si O O O O O O O O Si Si O O O O O Hf Hf Hf O O O Hf O O O O O Hf O Hf O Hf O O O O Hf O O Hf O Hf Hf Hf O O Hf Hf O Hf O O O O O Hf O O O O O Hf Hf Hf O Hf O Hf O O O O O O Hf O O O O O Hf O Hf Nb O O O Nb O O Dy O O O Nb O O Nb O Dy Dy O O Dy O O O", "tags": "111011101000100000101010100111110001000011100110010010100101111001100101112111111212122221212121122212221112112222121112212121122211112222221121111111111111111111111111", "positions_angstrom": [[1.688, 9.632, 12.673], [8.18, 1.002, 9.446], [1.886, 5.677, 9.806], [2.651, 1.291, 7.491], [5.914, 9.008, 12.569], [7.527, 8.235, 10.584], [4.821, 7.787, 12.422], [8.625, 1.405, 6.382], [8.17, 7.809, 13.259], [2.862, 2.906, 7.422], [1.826, 6.92, 8.774], [10.411, 3.842, 6.332], [0.801, 0.782, 18.77], [6.499, 3.457, 7.655], [7.624, 4.631, 7.699], [4.256, 3.054, 6.5], [7.015, 5.874, 6.875], [8.949, 10.359, 5.959], [8.094, 10.307, 12.304], [7.37, 8.236, 5.833], [9.516, 0.407, 11.844], [3.783, 0.12, 7.529], [2.348, 4.176, 10.176], [3.461, 9.398, 6.498], [7.508, 8.775, 12.174], [7.291, 8.768, 9.04], [8.755, 1.414, 8.025], [9.882, 1.919, 12.316], [0.067, 3.277, 11.759], [7.945, 3.953, 10.544], [9.377, 4.23, 11.263], [2.508, 4.259, 13.183], [2.096, 7.242, 5.628], [6.136, 8.044, 8.15], [7.091, 1.838, 5.896], [3.08, 2.988, 14.104], [9.135, 4.276, 7.245], [0.604, 6.722, 6.116], [6.324, 7.329, 6.686], [3.176, 3.6, 8.88], [2.367, 10.44, 13.88], [0.146, 9.986, 12.465], [7.715, 2.372, 10.188], [7.843, 4.937, 9.263], [9.776, 2.42, 5.75], [5.618, 6.4, 12.482], [1.758, 8.296, 9.615], [1.421, 3.504, 6.915], [3.222, 7.095, 7.951], [7.406, 5.033, 14.146], [3.409, 7.758, 6.473], [8.639, 8.682, 8.081], [6.305, 5.014, 12.951], [4.869, 7.239, 5.964], [4.071, 8.015, 10.974], [10.0, 7.893, 5.851], [8.78, 8.806, 6.432], [2.525, 10.041, 11.344], [7.026, 10.352, 9.287], [6.835, 4.35, 11.595], [4.761, 2.697, 14.227], [5.109, 4.041, 13.398], [1.097, 3.164, 10.495], [5.224, 0.85, 7.304], [3.758, 9.966, 8.99], [0.916, 3.838, 13.04], [3.079, 4.31, 11.646], [0.204, 5.249, 5.495], [0.657, 6.54, 7.733], [3.088, 9.077, 10.182], [5.748, 2.313, 6.783], [9.472, 0.404, 10.23], [3.299, 4.231, 18.932], [7.644, 6.376, 17.112], [7.885, 2.516, 24.5], [0.915, 10.369, 16.535], [9.676, 4.548, 20.403], [4.931, 4.074, 20.191], [5.002, 7.835, 20.353], [8.519, 9.625, 16.814], [3.693, 9.339, 19.774], [2.635, 6.021, 24.493], [2.224, 9.616, 17.891], [10.326, 2.519, 24.442], [7.342, 1.613, 17.064], [7.887, 6.015, 24.495], [2.628, 9.52, 24.497], [10.28, 7.772, 22.486], [9.031, 7.768, 24.072], [3.619, 0.997, 15.98], [6.444, 9.516, 22.972], [3.725, 2.405, 20.595], [9.032, 0.765, 24.074], [3.636, 6.416, 20.112], [7.557, 4.263, 22.683], [5.783, 9.978, 16.744], [4.005, 7.986, 13.807], [3.778, 0.767, 24.072], [5.03, 0.766, 22.488], [7.56, 0.764, 22.686], [5.173, 1.532, 17.181], [5.031, 7.765, 22.485], [3.778, 7.769, 24.069], [3.781, 4.268, 24.074], [10.158, 0.882, 20.444], [0.917, 6.076, 20.818], [0.828, 4.101, 19.211], [1.195, 6.021, 22.966], [10.265, 7.754, 20.26], [7.823, 4.488, 19.315], [6.445, 6.015, 22.971], [7.558, 7.767, 22.684], [5.03, 4.266, 22.489], [10.282, 0.767, 22.487], [0.475, 9.536, 20.874], [10.327, 6.02, 24.439], [2.048, 5.911, 19.085], [3.483, 0.959, 18.496], [6.279, 2.559, 20.843], [2.308, 7.771, 22.678], [2.31, 0.77, 22.681], [6.059, 9.542, 20.94], [6.444, 2.513, 22.972], [7.526, 2.434, 19.089], [1.192, 9.52, 22.967], [1.112, 2.245, 20.878], [4.679, 0.56, 20.377], [10.322, 9.52, 24.442], [1.195, 2.519, 22.969], [2.633, 2.52, 24.498], [9.832, 5.854, 18.589], [1.364, 7.994, 18.8], [9.008, 2.591, 20.561], [8.807, 6.326, 20.798], [5.069, 9.516, 24.44], [9.032, 4.264, 24.07], [5.075, 2.516, 24.446], [5.077, 6.02, 24.445], [7.88, 9.516, 24.505], [2.309, 4.269, 22.683], [6.149, 6.027, 20.482], [2.201, 2.493, 19.171], [10.281, 4.265, 22.484], [9.698, 0.82, 17.158], [2.062, 7.336, 14.784], [1.626, 5.628, 17.094], [8.607, 0.464, 19.064], [9.613, 4.729, 15.733], [0.214, 4.388, 17.213], [5.542, 2.91, 15.653], [9.719, 1.722, 15.384], [4.515, 9.99, 14.661], [2.574, 5.59, 14.099], [2.812, 8.451, 16.249], [1.619, 8.061, 13.07], [7.72, 6.438, 18.948], [9.279, 2.916, 17.772], [0.328, 7.238, 15.216], [7.185, 9.644, 18.083], [6.101, 0.666, 18.961], [8.648, 6.702, 15.063], [1.578, 1.539, 15.164], [6.227, 7.988, 18.676], [8.618, 8.264, 19.151], [8.022, 3.148, 15.616], [5.168, 1.279, 13.647], [5.638, 3.192, 18.469], [1.393, 2.873, 17.013]]}, "structure_after_r2SCAN": {"cell_angstrom": [10.5, 10.5, 30.0], "elements": "Si Si O O O O Si Si O Si Si Si O O Si O O O O O Si Si Si O Si Si O O Si Si O Si O O O O O Si Si O O O O O O O O O O O Si O Si O O O Si O O O Si O O O O O O O O Si Si O O O O O Hf Hf Hf O O O Hf O O O O O Hf O Hf O Hf O O O O Hf O O Hf O Hf Hf Hf O O Hf Hf O Hf O O O O O Hf O O O O O Hf Hf Hf O Hf O Hf O O O O O O Hf O O O O O Hf O Hf Nb O O O Nb O O Dy O O O Nb O O Nb O Dy Dy O O Dy O O O", "tags": "111011101000100000101010100111110001000011100110010010100101111001100101112111111212122221212121122212221112112222121112212121122211112222221121111111111111111111111111", "positions_angstrom": [[1.574, 9.579, 12.577], [8.178, 0.992, 9.439], [1.868, 5.691, 9.802], [2.651, 1.291, 7.491], [5.81, 9.045, 12.484], [7.495, 8.236, 10.569], [4.734, 7.802, 12.337], [8.625, 1.405, 6.382], [8.068, 7.878, 13.194], [2.862, 2.906, 7.422], [1.826, 6.92, 8.774], [10.411, 3.842, 6.332], [0.638, 0.884, 18.506], [6.499, 3.457, 7.655], [7.624, 4.631, 7.699], [4.256, 3.054, 6.5], [7.015, 5.874, 6.875], [8.949, 10.359, 5.959], [7.992, 10.372, 12.25], [7.37, 8.236, 5.833], [9.454, 0.401, 11.823], [3.783, 0.12, 7.529], [2.302, 4.18, 10.134], [3.461, 9.398, 6.498], [7.41, 8.837, 12.122], [7.291, 8.768, 9.04], [8.755, 1.414, 8.025], [9.898, 1.9, 12.259], [0.021, 3.285, 11.705], [7.902, 3.941, 10.529], [9.301, 4.237, 11.299], [2.454, 4.292, 13.11], [2.096, 7.242, 5.628], [6.136, 8.044, 8.15], [7.091, 1.838, 5.896], [2.999, 2.997, 13.98], [9.135, 4.276, 7.245], [0.604, 6.722, 6.116], [6.324, 7.329, 6.686], [3.176, 3.6, 8.88], [2.279, 10.376, 13.769], [0.02, 9.938, 12.486], [7.721, 2.361, 10.175], [7.843, 4.937, 9.263], [9.776, 2.42, 5.75], [5.554, 6.434, 12.298], [1.689, 8.325, 9.541], [1.421, 3.504, 6.915], [3.222, 7.095, 7.951], [7.287, 5.099, 14.013], [3.409, 7.758, 6.473], [8.639, 8.682, 8.081], [6.194, 5.052, 12.826], [4.869, 7.239, 5.964], [3.962, 8.053, 10.92], [10.0, 7.893, 5.851], [8.78, 8.806, 6.432], [2.358, 10.082, 11.246], [7.026, 10.352, 9.287], [6.73, 4.301, 11.518], [4.668, 2.716, 14.018], [4.964, 4.126, 13.274], [1.021, 3.195, 10.418], [5.224, 0.85, 7.304], [3.758, 9.966, 8.99], [0.869, 3.844, 12.975], [3.029, 4.31, 11.584], [0.204, 5.249, 5.495], [0.657, 6.54, 7.733], [2.996, 9.113, 10.134], [5.748, 2.313, 6.783], [9.463, 0.37, 10.211], [3.117, 4.341, 18.686], [7.414, 6.379, 16.861], [7.63, 2.603, 24.209], [0.772, 10.437, 16.29], [9.48, 4.612, 20.1], [4.749, 4.139, 19.898], [4.794, 7.943, 20.057], [8.376, 9.664, 16.541], [3.494, 9.447, 19.465], [2.38, 6.108, 24.202], [2.063, 9.681, 17.69], [10.071, 2.606, 24.152], [7.229, 1.632, 16.817], [7.632, 6.102, 24.204], [2.373, 9.607, 24.206], [10.025, 7.859, 22.195], [8.776, 7.855, 23.781], [3.499, 1.068, 15.722], [6.189, 9.603, 22.681], [3.522, 2.504, 20.331], [8.777, 0.852, 23.784], [3.396, 6.59, 19.813], [7.302, 4.35, 22.392], [5.649, 10.036, 16.461], [3.932, 7.97, 13.728], [3.523, 0.854, 23.782], [4.775, 0.853, 22.197], [7.304, 0.851, 22.396], [5.031, 1.579, 16.923], [4.776, 7.852, 22.195], [3.523, 7.856, 23.779], [3.526, 4.355, 23.783], [9.976, 0.968, 20.161], [0.688, 6.154, 20.528], [0.654, 4.188, 18.925], [0.94, 6.108, 22.676], [10.049, 7.838, 19.984], [7.611, 4.543, 19.054], [6.19, 6.102, 22.68], [7.303, 7.854, 22.394], [4.775, 4.354, 22.198], [10.027, 0.854, 22.196], [0.264, 9.618, 20.584], [10.072, 6.107, 24.149], [1.844, 6.016, 18.81], [3.325, 1.072, 18.23], [6.056, 2.589, 20.551], [2.053, 7.859, 22.387], [2.054, 0.858, 22.39], [5.846, 9.638, 20.652], [6.188, 2.6, 22.682], [7.354, 2.498, 18.81], [0.937, 9.608, 22.676], [0.896, 2.355, 20.596], [4.507, 0.681, 20.09], [10.067, 9.608, 24.151], [0.94, 2.607, 22.678], [2.378, 2.607, 24.207], [9.636, 5.892, 18.271], [1.135, 8.069, 18.54], [8.808, 2.659, 20.27], [8.593, 6.393, 20.48], [4.814, 9.603, 24.149], [8.776, 4.352, 23.779], [4.82, 2.603, 24.155], [4.822, 6.107, 24.155], [7.625, 9.604, 24.214], [2.054, 4.356, 22.392], [5.912, 6.103, 20.186], [2.021, 2.59, 18.905], [10.026, 4.353, 22.193], [9.55, 0.875, 16.879], [1.973, 7.36, 14.681], [1.482, 5.711, 16.804], [8.451, 0.512, 18.796], [9.51, 4.789, 15.445], [0.072, 4.452, 16.937], [5.488, 2.915, 15.413], [9.58, 1.775, 15.126], [4.434, 10.034, 14.458], [2.497, 5.61, 14.024], [2.703, 8.496, 16.124], [1.573, 8.002, 12.903], [7.487, 6.5, 18.686], [9.11, 3.008, 17.474], [0.226, 7.351, 15.046], [7.045, 9.712, 17.812], [5.951, 0.723, 18.684], [8.552, 6.772, 14.947], [1.438, 1.567, 14.912], [6.037, 8.066, 18.396], [8.42, 8.326, 18.85], [7.902, 3.208, 15.387], [5.045, 1.32, 13.378], [5.455, 3.243, 18.184], [1.246, 2.929, 16.746]]}, "notes_on_the_results": {"known_limit": "Where our DFT code holds a lanthanide's 4f shell in the core, it uses pslibrary's PAW files with an added f projector. That projector was set by agreement with VASP, so a repeat in VASP isn't wholly independent. "}, "run_times": ["melt and quench of 2 cells with the learned potential PET-MAD, 64 runs (168 atoms): 1,987 to 5,715 s each on 4 vCPUs (AMD EPYC, Intel Xeon).", "r²SCAN relaxation in our DFT code, 127 runs (168 atoms): 121 to 622 s each on 16 vCPUs (AMD EPYC, Intel Xeon).", "HSE06 single point in our DFT code, 4 runs (168 atoms): 424 to 1,151 s each on 16 vCPUs (AMD EPYC, Intel Xeon)."]}